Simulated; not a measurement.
{"formula": "ScSe", "space_group": "P6_3/mmc", "property": "band gap", "method": {"name": "HSE06, without phonons or spin–orbit coupling", "program": "dft", "known_error": "In our tests HSE06 left no gap in two magnets that are measured to have one of about 1 eV or more."}, "notes": ["The calculation keeps the crystal's symmetry, so it could miss a gap that needs orbitals or charges to order, or atoms to pair."], "caution": "The crystal's structure or ground state is in some doubt; see the notes after the results.", "values": {"band_gap_eV": 0.0, "sizes_of_the_largest_moments_within_atomic_spheres_μB": {"Sc": 0.35}}, "structure": {"cell": {"a": 3.718, "c": 6.914}, "sites": [["Sc", "2c", "1/3", "2/3", 0.25], ["Se", "2a", 0, 0, 0]], "relaxed_in": "r²SCAN", "starting_structure": "a calculated one from the Alexandria database"}, "ground_state": {"method": "r²SCAN", "program": "dft", "energy_above_hull_meV_per_atom": 103, "band_gap_eV": 0.0, "magnetic_order": "antiferromagnetic"}, "notes_on_the_results": {"notes": ["The valence and conduction bands overlap, by at least 0.66 eV.", "The remaining notes are on the crystal's structure and ground state.", "The crystal lies 103 meV per atom above another structure of this formula, one built by analogy with a form of ScTe, in space group P6_3/mmc too but with its atoms arranged differently.", "Another structure of this formula, a measured one (COD 1537916) in space group Fm-3m, lies 70 meV per atom below the crystal.", "Only some starts reach its moments, and DFT often gives such a metal moments that the real one lacks, so this one's may not be real."]}, "run_times": {"this_property": ["HSE06 single point with band energies (4 atoms, 196 k-points, bands at 3 k-points, spin-polarised): 25 s on 16 vCPUs (AMD EPYC)."]}}